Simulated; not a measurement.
{"formula": "ZrRhSn", "space_group": "P-62c", "property": "Mössbauer parameters", "of": {"nucleus": "119Sn"}, "method": {"name": "r²SCAN", "program": "dft", "known_error": "In our tests its isomer shifts missed 27 measured ones by 0.12 mm/s on average, and its splittings were typically a quarter off, and too large for tin(II)."}, "notes": ["The parameters are for atoms at rest. Velocities are for the γ ray of 23.87 keV. The splitting has the sign of eQVzz, for the excited level's tabulated quadrupole moment Q of −132 mb (Stone, IAEA, INDC(NDS)-0833, 2021).", "The isomer shift is against CaSnO₃ or SnO₂, from the density at the nucleus by a straight line that is fitted to the measured shifts of 27 sites. How well it ranks similar crystals hasn't been tested.", "Spin–orbit coupling is left out, which can move the gradients at and beside Sn. In our tests it moved some heavy elements' by next to nothing, and Bi's in Bi₂Se₃ by over half.", "Where the asymmetry is near 1, the signs and Vzz's axis say little."], "structure": {"cell": {"a": 7.352, "c": 7.299}, "sites": [["Zr", "6h", 0.0162, 0.4056, 0.25], ["Rh", "2b", 0, 0, 0.25], ["Rh", "4f", "1/3", "2/3", 0.5355], ["Sn", "6g", 0.7306, 0, 0]], "relaxed_in": "r²SCAN", "starting_structure": "a calculated one from the Materials Project"}, "values": {"sites": {"Sn": {"isomer_shift_mm_per_s": 1.53, "quadrupole_splitting_mm_per_s": 0.57, "Vzz_1e21_V_per_m2": -6.19, "asymmetry": 0.85, "Vzz_axis": "at 85° to its shortest bond (to Rh)"}}}, "ground_state": {"method": "r²SCAN", "program": "dft", "energy_above_hull_meV_per_atom": 0, "magnetic_order": "none"}, "notes_on_the_results": {"notes": ["By Löwdin's projections, Sn's valence shell holds 1.31 s and 3.00 p electrons, of which the p orbital along the axis of Vzz holds 1.07 electrons, and the two across it 0.96 each on average. These counts move charge from anions to cations, so they compare only between sites with like neighbours, and to about 0.03 electron. In our tests an imbalance of under 0.2 electron followed the gradient poorly. In a few test crystals an s electron was worth about +3.6 mm/s of shift, and a p electron −0.4."]}, "run_times": {"this_property": ["r²SCAN single point with electric field gradients, 2 runs (18 atoms): 14 s (9×9×9 k-mesh) and 15 s (7×7×7 k-mesh) on 16 vCPUs (AMD EPYC).", "r²SCAN single point (18 atoms, 7×7×7 k-mesh): 21 s on 16 vCPUs (AMD EPYC).", "Together these used 13 vCPU-minutes."]}}